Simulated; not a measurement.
{"material": "ZrO2 with Ca on 3.12% of the cation sites and compensating vacancies on 1.56% of the O sites, stress-free", "wanted": "its permittivity, stiffness and piezoelectric constants", "series": ["Fluorite oxides with 1 Ca on cation sites and 1 anion vacancy, in a cell of 32 formula units, stress-free: the host changes", "ZrO2 with 1 X on cation sites and 1 anion vacancy, in a cell of 32 formula units, stress-free: the element X changes", "ZrO2 with n Ca on cation sites and n anion vacancies, in a cell of 32 formula units, stress-free: the number n changes"], "method": "Plane-wave PAW DFT in our DFT code, at 0 K, in a neutral periodic cell of 32 formula units, Zr31CaO63, with a smooth cutoff centred at 570 eV (510 in HSE06). Structures were searched with the learned potential PET-MAD, and relaxed on the forces of r²SCAN+rVV10. The cations are in one fixed quasi-random arrangement. Vacancies and guest anions are on the lowest sites that a search of each stress-free phase found. The search for the tetragonal phase leans against forms in which Hf and Zr lose their eighth bond, so such a form can lie lower. The cell's edges are relaxed and its angles held, but for the monoclinic one. Values in r²SCAN, PBEsol, LDA and HSE06 are each relaxed again in that functional, on its own lattice. Gaps are between the last filled and the first empty level on four k-points that include Γ, after a search for lower electronic states. Optical permittivities and Born charges are by perturbation theory, on k-points that our DFT code refines. The ions' harmonic response, the stiffness and the Berry phases are by finite differences on the k-point (¼, ¼, ¼), and in HSE06 on those four points.", "definitions": "Permittivities are relative and at fixed strain, stiffnesses are at fixed field, and piezoelectric constants are the proper ones. All are those of one domain, with no part from moving walls, hopping defects or a change of phase. Axes 1, 2 and 3 are x, y and z, which lie along or near each cell's a, b and c. In the polar phase a is the long axis, and c points along the polarisation as counted from the fluorite structure. The tetragonal phase has a cell like the fluorite's, and its fourfold axis is that of its largest shift, which is usually a. d33f is along c, with the plane across it clamped. A mean is a third of the trace. The effective polar frequency is that at which one vibration with all the Born charges' strength would give the ions' part of the permittivity. The shifts are means along axis 3, for a field or a strain along it, and linearity is tested only there. Coordinations are Hoppe's effective ones.", "known_errors": ["Mean errors of r²SCAN+rVV10 against measurements at room temperature, with marks that were set beforehand: monoclinic and polar fluorites' static permittivity, 17% on 4 values (mark 25%); bulk yttria-stabilised zirconia's static permittivity, 21% on 4 values (mark 20%) and 44% on 1 change with doping, which misses; doped tetragonal and cubic films' static permittivity, 41% on 6 values (mark 25%), which misses; yttria-stabilised zirconia's optical permittivity, 9% on 1 value (mark 10%).", "For HfO2 and its alloys alone, the sizes were off by these amounts: static permittivity −31 to +145% (8 values).", "For ZrO2 and its alloys alone, the sizes were off by these amounts: static permittivity −11 to +27% (6 values); optical permittivity +9% (1 value).", "Laboratories differ by up to about half on these permittivities. Stiffnesses, piezoelectric constants, strained films and uncompensated vacancies weren't checked against measurements.", "Against denser k-meshes, in one or two doped cells, the semilocal permittivities, stiffnesses and e33 moved by 0.2% at most, and the shears' e by under 2%, but the one k-point splits tetragonal HfO2's two equal principal values by up to 6%.", "In 16 polar cells VASP, along our DFT code's patterns of shifts, differed on average by 2.9% in the ions' part of ε33, 3.7% in e33 and 0.6% in C33.", "In 3 doped hafnias, the standard deviation between two or three quasi-random arrangements was 0 to 2% in the monoclinic phase's mean static permittivity, 1 to 5% in the polar one's, 18 to 39% in the tetragonal one's and 7 to 43% in e33.", "In 5 doped zirconias, the standard deviation between two or three quasi-random arrangements was 0 to 1% in the monoclinic phase's mean static permittivity, 1 to 10% in the polar one's, 2 to 7% in the tetragonal one's and 3 to 32% in e33."], "phases": {"polar orthorhombic (Pca2₁)": {"mean_static_permittivity": {"r²SCAN+rVV10": 25.1, "r²SCAN": 25.9, "PBEsol": 26.4, "LDA": 24.7, "HSE06": 24.9}, "static_permittivity_11_22_33": {"r²SCAN+rVV10": [21.3, 26.2, 27.7], "r²SCAN": [21.8, 27.3, 28.5], "PBEsol": [22.5, 28.2, 28.4], "LDA": [21.1, 26.1, 26.9], "HSE06": [21.0, 26.1, 27.4]}, "mean_optical_permittivity": {"r²SCAN+rVV10": 4.99, "r²SCAN": 4.96, "PBEsol": 5.44, "LDA": 5.42, "HSE06": 4.62}, "e33_C_per_m2": {"r²SCAN+rVV10": -1.49, "r²SCAN": -1.29, "PBEsol": -1.38, "LDA": -1.62, "HSE06": -1.19}, "e31_C_per_m2": {"r²SCAN+rVV10": -1.33, "r²SCAN": -1.59, "PBEsol": -1.24, "LDA": -0.83, "HSE06": -1.67}, "e32_C_per_m2": {"r²SCAN+rVV10": -1.86, "r²SCAN": -1.83, "PBEsol": -1.73, "LDA": -1.69, "HSE06": -1.72}, "e15_C_per_m2": {"r²SCAN+rVV10": -0.2, "r²SCAN": -0.26, "PBEsol": -0.21, "LDA": -0.12, "HSE06": -0.28}, "e24_C_per_m2": {"r²SCAN+rVV10": 0.69, "r²SCAN": 0.69, "PBEsol": 0.73, "LDA": 0.75, "HSE06": 0.6}, "d33_pm_per_V": {"r²SCAN+rVV10": -2.3, "r²SCAN": -1.5, "PBEsol": -2.2, "LDA": -3.3, "HSE06": -1.2}, "d31_pm_per_V": {"r²SCAN+rVV10": -1.5, "r²SCAN": -2.9, "PBEsol": -1.4, "LDA": 0.4, "HSE06": -3.4}, "d32_pm_per_V": {"r²SCAN+rVV10": -3.6, "r²SCAN": -3.4, "PBEsol": -3.5, "LDA": -3.5, "HSE06": -2.9}, "d15_pm_per_V": {"r²SCAN+rVV10": -2.5, "r²SCAN": -3.4, "PBEsol": -2.7, "LDA": -1.4, "HSE06": -3.7}, "d24_pm_per_V": {"r²SCAN+rVV10": 8.3, "r²SCAN": 8.5, "PBEsol": 9.5, "LDA": 9.2, "HSE06": 7.2}, "d33f_pm_per_V": {"r²SCAN+rVV10": -4.03, "r²SCAN": -3.45, "PBEsol": -3.83, "LDA": -4.35, "HSE06": -3.06}, "C11_C22_C33_GPa": {"r²SCAN+rVV10": [362, 373, 370], "r²SCAN": [342, 373, 373], "PBEsol": [350, 362, 359], "LDA": [384, 380, 371], "HSE06": [339, 389, 389]}, "C23_C13_C12_GPa": {"r²SCAN+rVV10": [124, 113, 145], "r²SCAN": [125, 105, 134], "PBEsol": [124, 113, 143], "LDA": [132, 131, 163], "HSE06": [129, 102, 133]}, "C44_C55_C66_GPa": {"r²SCAN+rVV10": [83, 81, 114], "r²SCAN": [81, 75, 109], "PBEsol": [77, 76, 108], "LDA": [82, 84, 117], "HSE06": [84, 74, 110]}, "Hill_bulk_and_shear_moduli_GPa": {"r²SCAN+rVV10": [207, 102], "r²SCAN": [201, 99], "PBEsol": [203, 96], "LDA": [220, 102], "HSE06": [204, 101]}, "gap_eV": {"r²SCAN+rVV10": 3.88, "r²SCAN": 3.95, "PBEsol": 3.49, "LDA": 3.46, "HSE06": 5.09}, "lattice_constants_A": {"r²SCAN+rVV10": [5.273, 5.065, 5.103], "r²SCAN": [5.288, 5.076, 5.116], "PBEsol": [5.259, 5.055, 5.091], "LDA": [5.214, 5.02, 5.051], "HSE06": [5.27, 5.062, 5.102]}, "what_explains_them_in_r²SCAN+rVV10": {"volume_per_cation_site_A3": 34.07, "density_g_per_cm3": 5.904, "by_element": {"Ca": {"coordination": 6.0, "bond_A": 2.301, "bader_charge_e": 1.58, "mean_born_charge_e": 2.55, "shift_against_O_pm_per_MV_per_cm": 1.06, "shift_against_O_pm_per_percent_of_strain": -2.0}, "Zr": {"coordination": 6.7, "bond_A": 2.143, "bader_charge_e": 2.69, "mean_born_charge_e": 5.34, "shift_against_O_pm_per_MV_per_cm": 0.96, "shift_against_O_pm_per_percent_of_strain": -1.11}, "O": {"coordination": 3.4, "bond_A": 2.144, "bader_charge_e": -1.35, "mean_born_charge_e": -2.67}}, "largest_shear_stress_that_the_held_shape_leaves_GPa": 0.2, "anions'_mean_polar_shift_A": 0.276, "vacancies'_and_guest_anions'_sites": [{"what": "anion vacancy", "bonded_sites": ["Ca", "Zr", "Zr"], "nearest_dopant_A": 2.0}], "effective_polar_frequency_per_cm": 302, "ions'_part_of_the_permittivity_33": {"linear": 22.8, "between fields of ±1 MV/cm": 22.8}, "with_the_ions_clamped": {"e33_C_per_m2": 0.61, "C33_GPa": 415}, "ions'_part_of_e33_C_per_m2": {"linear": -2.1, "between strains of ±0.5%": -2.11}}}, "tetragonal (P4₂/nmc)": {"mean_static_permittivity": {"r²SCAN+rVV10": 45.6, "r²SCAN": 52.8, "PBEsol": 48.7, "LDA": 38.5, "HSE06": 49.9}, "static_permittivity's_principal_values": {"r²SCAN+rVV10": [19.8, 56.1, 60.8], "r²SCAN": [19.7, 65.9, 72.7], "PBEsol": [21.2, 60.4, 64.6], "LDA": [21.6, 46.0, 48.0], "HSE06": [20.0, 61.6, 68.1]}, "mean_optical_permittivity": {"r²SCAN+rVV10": 5.04, "r²SCAN": 5.01, "PBEsol": 5.51, "LDA": 5.52, "HSE06": 4.68}, "Hill_bulk_and_shear_moduli_GPa": {"r²SCAN+rVV10": [189, 74]}, "gap_eV": {"r²SCAN+rVV10": 4.37, "r²SCAN": 4.4, "PBEsol": 3.89, "LDA": 3.83, "HSE06": 5.54}, "lattice_constants_A": {"r²SCAN+rVV10": [5.19, 5.091, 5.091], "r²SCAN": [5.215, 5.102, 5.102], "PBEsol": [5.169, 5.078, 5.078], "LDA": [5.104, 5.039, 5.039], "HSE06": [5.191, 5.085, 5.085]}, "share_of_Hf_and_Zr_with_eight_bonds_of_those_that_vacancies_allow": {"r²SCAN+rVV10": 1.0, "r²SCAN": 1.0, "PBEsol": 1.0, "LDA": 1.0, "HSE06": 1.0}, "what_explains_them_in_r²SCAN+rVV10": {"volume_per_cation_site_A3": 33.62, "density_g_per_cm3": 5.982, "by_element": {"Ca": {"coordination": 6.7, "bond_A": 2.318, "bader_charge_e": 1.58, "mean_born_charge_e": 2.54, "shift_against_O_pm_per_MV_per_cm": 1.83}, "Zr": {"coordination": 6.7, "bond_A": 2.155, "bader_charge_e": 2.69, "mean_born_charge_e": 5.42, "shift_against_O_pm_per_MV_per_cm": 2.13}, "O": {"coordination": 3.4, "bond_A": 2.158, "bader_charge_e": -1.35, "mean_born_charge_e": -2.71}}, "largest_shear_stress_that_the_held_shape_leaves_GPa": 0.5, "anions'_mean_tetragonal_shift_along_a_b_c_A": [0.25, 0.01, 0.01], "vacancies'_and_guest_anions'_sites": [{"what": "anion vacancy", "bonded_sites": ["Ca", "Zr", "Zr", "Zr"], "nearest_dopant_A": 2.1}], "effective_polar_frequency_per_cm": 214, "ions'_part_of_the_permittivity_33": {"linear": 53.3, "between fields of ±1 MV/cm": 53.3}}}, "monoclinic (P2₁/c)": {"mean_static_permittivity": {"r²SCAN+rVV10": 19.5, "r²SCAN": 19.9, "PBEsol": 20.4, "LDA": 19.2, "HSE06": 19.1}, "static_permittivity's_principal_values": {"r²SCAN+rVV10": [16.1, 20.5, 21.9], "r²SCAN": [16.6, 20.9, 22.2], "PBEsol": [16.9, 21.4, 22.9], "LDA": [15.9, 20.1, 21.7], "HSE06": [16.3, 19.9, 21.2]}, "mean_optical_permittivity": {"r²SCAN+rVV10": 4.81, "r²SCAN": 4.78, "PBEsol": 5.22, "LDA": 5.21, "HSE06": 4.45}, "Hill_bulk_and_shear_moduli_GPa": {"r²SCAN+rVV10": [174, 88]}, "gap_eV": {"r²SCAN+rVV10": 4.08, "r²SCAN": 4.14, "PBEsol": 3.63, "LDA": 3.6, "HSE06": 5.29}, "lattice_constants_A": {"r²SCAN+rVV10": [5.31, 5.143, 5.229], "r²SCAN": [5.341, 5.165, 5.227], "PBEsol": [5.307, 5.14, 5.213], "LDA": [5.254, 5.098, 5.182], "HSE06": [5.33, 5.16, 5.203]}, "what_explains_them_in_r²SCAN+rVV10": {"angles_deg": [90.0, 90.0, 99.3], "volume_per_cation_site_A3": 35.24, "density_g_per_cm3": 5.708, "by_element": {"Ca": {"coordination": 5.9, "bond_A": 2.273, "bader_charge_e": 1.57, "mean_born_charge_e": 2.55, "shift_against_O_pm_per_MV_per_cm": 0.5}, "Zr": {"coordination": 6.6, "bond_A": 2.139, "bader_charge_e": 2.68, "mean_born_charge_e": 5.27, "shift_against_O_pm_per_MV_per_cm": 0.58}, "O": {"coordination": 3.4, "bond_A": 2.143, "bader_charge_e": -1.34, "mean_born_charge_e": -2.63}}, "vacancies'_and_guest_anions'_sites": [{"what": "anion vacancy", "bonded_sites": ["Ca", "Zr", "Zr"], "nearest_dopant_A": 2.1}], "effective_polar_frequency_per_cm": 346, "ions'_part_of_the_permittivity_33": {"linear": 15.6, "between fields of ±1 MV/cm": 15.6}}}}, "changes": {"from": "ZrO2, stress-free", "the polar phase's mean static permittivity": {"r²SCAN+rVV10": 0.1, "r²SCAN": 0.1, "PBEsol": 0.0, "LDA": 0.2, "HSE06": 0.1, "methods_agree_on_the_sign": "too close to tell"}, "the polar phase's e33, in C/m²": {"r²SCAN+rVV10": 0.17, "r²SCAN": 0.19, "PBEsol": 0.18, "LDA": 0.16, "HSE06": 0.22, "methods_agree_on_the_sign": "yes"}, "the polar phase's d33 with its plane clamped, in pm/V": {"r²SCAN+rVV10": 0.4, "r²SCAN": 0.45, "PBEsol": 0.46, "LDA": 0.41, "HSE06": 0.5, "methods_agree_on_the_sign": "yes"}, "the tetragonal phase's mean static permittivity": {"r²SCAN+rVV10": -3.1, "r²SCAN": -4.0, "PBEsol": -2.8, "LDA": -1.7, "HSE06": -2.4, "methods_agree_on_the_sign": "yes"}, "the monoclinic phase's mean static permittivity": {"r²SCAN+rVV10": -0.3, "r²SCAN": -0.2, "PBEsol": -0.2, "LDA": -0.3, "HSE06": -0.1, "methods_agree_on_the_sign": "too close to tell"}}, "r²SCAN+rVV10_structure_of_the_polar_phase": {"cell_A": [[10.546, 0.0, 0.0], [0.0, 10.13, 0.0], [0.0, 0.0, 10.205]], "fractional_positions": {"Ca": "0.9877 0.9912 0.9938", "Zr": "0.9831 0.9909 0.5020; 0.0139 0.7589 0.7525; 0.0135 0.7593 0.2493; 0.9849 0.4874 0.9977; 0.9824 0.4954 0.5036; 0.0141 0.2583 0.7468; 0.0088 0.2666 0.2672; 0.7664 0.9900 0.7497; 0.7674 0.9908 0.2483; 0.7373 0.7605 0.0018; 0.7341 0.7597 0.5003; 0.7645 0.4905 0.7516; 0.7647 0.4937 0.2482; 0.7337 0.2552 0.0010; 0.7311 0.2564 0.5000; 0.4836 0.9894 0.0010; 0.4827 0.9898 0.5011; 0.5164 0.7580 0.7506; 0.5153 0.7594 0.2513; 0.4896 0.4952 0.9987; 0.4839 0.4920 0.4982; 0.5166 0.2577 0.7487; 0.5151 0.2574 0.2503; 0.2626 0.9867 0.7543; 0.2626 0.9887 0.2533; 0.2337 0.7576 0.0006; 0.2325 0.7583 0.5004; 0.2649 0.4943 0.7464; 0.2644 0.4917 0.2460; 0.2523 0.2619 0.9888; 0.2361 0.2570 0.4984", "O": "0.8630 0.8504 0.8699; 0.8830 0.8543 0.6235; 0.8658 0.8579 0.3767; 0.8755 0.8445 0.1298; 0.9339 0.5860 0.8202; 0.8153 0.5913 0.5719; 0.9315 0.5904 0.3226; 0.8154 0.5851 0.0663; 0.8662 0.3517 0.8757; 0.8825 0.3565 0.6246; 0.8637 0.3575 0.3775; 0.8895 0.3547 0.1273; 0.9276 0.0924 0.7989; 0.8121 0.0871 0.5618; 0.9357 0.0901 0.3174; 0.8189 0.0996 0.0791; 0.6145 0.8941 0.8760; 0.6324 0.8930 0.6246; 0.6145 0.8936 0.3752; 0.6321 0.8964 0.1248; 0.6816 0.6574 0.8203; 0.5652 0.6595 0.5684; 0.6823 0.6593 0.3200; 0.5672 0.6606 0.0723; 0.6159 0.3935 0.8733; 0.6334 0.3932 0.6241; 0.6142 0.3938 0.3738; 0.6368 0.3919 0.1242; 0.6786 0.1565 0.8223; 0.5647 0.1578 0.5719; 0.6810 0.1592 0.3204; 0.5613 0.1588 0.0704; 0.3681 0.8548 0.8763; 0.3819 0.8562 0.6268; 0.3654 0.8546 0.3765; 0.3846 0.8567 0.1257; 0.4331 0.5917 0.8198; 0.3166 0.5910 0.5692; 0.4309 0.5891 0.3169; 0.3154 0.5854 0.0675; 0.3703 0.3597 0.8684; 0.3849 0.3553 0.6206; 0.3628 0.3564 0.3700; 0.3899 0.3580 0.1204; 0.4237 0.0968 0.8281; 0.3143 0.0909 0.5745; 0.4298 0.0912 0.3233; 0.3020 0.0898 0.0734; 0.1240 0.8828 0.8703; 0.1316 0.8950 0.6242; 0.1144 0.8924 0.3766; 0.1381 0.8844 0.1302; 0.1811 0.6535 0.8225; 0.0670 0.6591 0.5732; 0.1833 0.6566 0.3227; 0.0705 0.6467 0.0773; 0.1201 0.3913 0.8747; 0.1353 0.3925 0.6236; 0.1145 0.3983 0.3757; 0.1337 0.3572 0.1225; 0.1705 0.1497 0.8374; 0.0654 0.1629 0.5651; 0.1777 0.1582 0.3178"}}, "run_times": ["one phase's search with PET-MAD, and its r²SCAN+rVV10 relaxations in our DFT code, 6 runs (95 atoms): 560 to 1,906 s each on 4 vCPUs (AMD EPYC).", "r²SCAN+rVV10 relaxations and responses to fields and strains, for 3 phases, in our DFT code (95 atoms): 3,153 s on 8 vCPUs (AMD EPYC).", "the phases relaxed again in r²SCAN, in our DFT code, with steps from PET-MAD (95 atoms): 150 s on 4 vCPUs (AMD EPYC).", "r²SCAN relaxations and responses to fields and strains, for 3 phases, in our DFT code (95 atoms): 2,068 s on 8 vCPUs (AMD EPYC).", "the phases relaxed again in PBEsol, in our DFT code, with steps from PET-MAD (95 atoms): 116 s on 4 vCPUs (AMD EPYC).", "PBEsol relaxations and responses to fields and strains, for 3 phases, in our DFT code (95 atoms): 1,120 s on 8 vCPUs (AMD EPYC).", "the phases relaxed again in LDA, in our DFT code, with steps from PET-MAD (95 atoms): 145 s on 4 vCPUs (AMD EPYC).", "LDA relaxations and responses to fields and strains, for 3 phases, in our DFT code (95 atoms): 1,382 s on 8 vCPUs (AMD EPYC).", "HSE06 relaxations and responses to fields and strains, for 3 phases, in our DFT code (95 atoms): 345 s on one H200."]}